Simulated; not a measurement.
{"formula": "C4H4O4Br2", "space_group": "C2/c", "property": "spin–orbit splittings at the band edges", "method": {"name": "r²SCAN with spin–orbit coupling", "program": "dft", "known_error": "In our tests on 11 semiconductors with no atom heavier than tellurium, r²SCAN's split-off energies were typically 5% under the measured ones (in Carrier and Wei, arXiv:cond-mat/0403409), while its gaps are usually too narrow, and its spin splittings have had only one test against measurement (Sakano et al., arXiv:1205.3005)."}, "notes": ["The bands, and so the gap, were made self-consistent with spin–orbit coupling, with no atom moved.", "The crystal has an inversion, which with time reversal keeps every level twofold, so no band's spins are split.", "The remaining notes are on the crystal's structure and ground state.", "In a crystal of molecules, the gap in r²SCAN+rVV10 was typically 35 to 45% narrower than by G₀W₀ in our tests."], "structure": {"cell": {"a": 14.183, "b": 4.968, "c": 10.831, "beta": 117.4}, "sites": [["C", "8f", 0.117, 0.0916, 0.4718], ["C", "8f", 0.2104, 0.1582, 0.446], ["H", "8f", 0.0142, 0.1828, 0.9423], ["H", "8f", 0.2471, -0.0221, 0.4301], ["O", "8f", 0.0837, 0.2508, 0.5292], ["O", "8f", 0.0774, 0.1454, 0.9252], ["Br", "8f", 0.1497, 0.3507, 0.2666]], "relaxed_in": "r²SCAN+rVV10", "starting_structure": "a measured one from the Crystallography Open Database"}, "values": {"r²SCAN_gap_without_the_coupling_eV": 4.04, "r²SCAN_gap_with_the_coupling_eV": 4.0, "valence_top_at": "Γ", "conduction_bottom_at": "Γ", "valence_spin_splitting_meV": 0, "valence_spin_splitting_coefficient_α_eV_Å": 0, "conduction_spin_splitting_meV": 0, "conduction_spin_splitting_coefficient_α_eV_Å": 0}, "ground_state": {"method": "r²SCAN+rVV10", "program": "dft", "energy_above_hull_meV_per_atom": 132, "magnetic_order": "none"}, "notes_on_the_results": {"notes": ["Without the coupling, neither edge is a threefold level that lies clear of the other bands, so no split-off energy is given.", "The remaining notes are on the crystal's structure and ground state.", "Its volume ends 9% smaller than in the measured structure from which it began. The calculation leaves out thermal and zero-point expansion."]}, "run_times": {"this_property": ["r²SCAN single point (28 atoms, 30 k-points): 10 s on 4 vCPUs (Intel Xeon).", "r²SCAN single point (28 atoms, 120 k-points): 7 s on 16 vCPUs (AMD EPYC).", "r²SCAN single point with band energies, 2 runs (28 atoms, 30 k-points): 5 s (bands at 14 k-points) and 9 s (bands at 83 k-points) on 16 vCPUs.", "r²SCAN+SOC single point with band energies (28 atoms, 30 k-points, with a search for the band edges over many further k-points): 17 s on 16 vCPUs (Intel Xeon).", "Together these used 11 vCPU-minutes."]}}